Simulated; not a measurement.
{"formula": "MnFeSb", "space_group": "F-43m", "property": "orbital make-up of the electronic states", "method": {"name": "r²SCAN, with Löwdin's projections of the states", "program": "our DFT code", "known_error": "In our tests on 61 crystals, our DFT code and VASP agreed within 0.05 eV on a centre and 1 point on a share nine times in ten, but another choice of orbitals often changes a share by 10 to 60% of itself, and typically moves a centre by 0.1 eV, or by 0.3 for an early metal's d and 0.7 for a metal's p."}, "notes": ["Our DFT code projects the states on free atoms' orbitals, made orthogonal by Löwdin's method, and our own script averages over energy, so counts and shares are approximate.", "The values leave out spin–orbit coupling.", "The remaining notes are on the crystal's structure and ground state.", "r²SCAN puts the magnetic metals Cr, Fe and Co too low in energy beside many of their compounds, so one that has been made can seem unstable, most of all where that element is among its competing phases.", "r²SCAN can give a metal moments that are too large, or that the real one lacks, and can choose the wrong order.", "r²SCAN's large moments on Mn made several metals' volumes over 5% too large in our tests."], "structure": {"cell": {"a": 6.012}, "sites": [["Mn", "4a", 0, 0, 0], ["Fe", "4c", 0.25, 0.25, 0.25], ["Sb", "4b", 0.5, 0.5, 0.5]], "relaxed_in": "r²SCAN", "starting_structure": "a calculated one from the Open Quantum Materials Database"}, "values": {"filled_shells": null, "shares_at_the_fermi_level_percent": null}, "ground_state": {"method": "r²SCAN", "program": "our DFT code", "energy_above_hull_meV_per_atom": 169, "magnetic_order": "ferrimagnetic"}, "notes_on_the_results": {"notes": ["A run for this analysis departs from the ground state's: the energy differs by over 25 meV per atom. So one of the two isn't converged, or they are in different states. For that reason its figures, which follow, don't count as the crystal's values. Filled states per atom, of the shells that this analysis covers, with their centre, and in brackets their mean energies around the 10% and the 90% mark: Mn 3d, 5.5 electrons at −3.37 eV (−4.57 to −1.47); Fe 3d, 6.9 electrons at −2.18 eV (−3.95 to −0.17); Sb 5s, 1.7 electrons at −10.08 eV (−11.03 to −6.16); Sb 5p, 4.0 electrons at −3.64 eV (−5.71 to −1.18). Energies are from the Fermi level, and states are counted down to −12 eV, or −17 for Sb 5s and Sb 5p. A shell may have gaps between its marks, and a little weight in a distant band can pull either one far out.", "A run for this analysis departs from the ground state's: the energy differs by over 25 meV per atom. So one of the two isn't converged, or they are in different states. For that reason its figures, which follow, don't count as the crystal's values. States at the Fermi level, per eV and per atom of each element: Mn 3d 0.074, Fe 3d 1.085, Sb 5s 0.001 and Sb 5p 0.023. So the states there are 6% Mn 3d, 86% Fe 3d, 2% Sb 5p and 6% in other orbitals. All the states, of both spins, per eV and atom: 0.421 at the Fermi level. Below it they average 1.346 over 0.3 eV and 0.811 over 1.5 eV, and above it 0.798 and 0.724. Averaged over about 0.1 eV, the curve that gives those means has 1.947 at its own Fermi level, so the figures at the Fermi level depend much on how the states are smeared and sampled. Within 1.5 eV of the Fermi level, and averaged over about 0.1 eV, that density is highest (1.96) at −0.05 eV, and stays above half of that from −0.18 to +0.13 eV. It is lowest (0.24) at +0.30 eV.", "The remaining notes are on the crystal's structure and ground state.", "Another structure of this formula, one built by analogy in space group P4/nmm, lies 54 meV per atom below the crystal."]}, "run_times": {"this_property": ["Our DFT code, r²SCAN single point with density of states, 2 runs (3 atoms, 19×19×19 k-mesh for the density of states, spin-polarised): 57 s (10×10×10 k-mesh) and 83 s (15×15×15 k-mesh) on 4 vCPUs (Intel Xeon)."]}}